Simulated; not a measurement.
{"formula": "CaTiPd2", "space_group": "P4/mmm", "property": "Bader charges", "method": {"name": "r²SCAN, with Bader's analysis of the density", "program": "our DFT code", "known_error": "In our tests on over 100 crystals, our DFT code's and VASP's mean charges of an element differed by 0.01 e in the median, and by about 0.3 e at most, in perchlorates, where our DFT code's match a calculation with all the electrons."}, "notes": ["A Bader charge is not an oxidation state: in a salt it's usually smaller, and in an alloy it also counts how the atoms share the space.", "Our own script averages the atoms' charges, and gives any maximum of the density on a bond between two like atoms of a non-metal or metalloid to those atoms.", "Electrons between the atoms, as in an electride, count as an atom's unless the density has a maximum there."], "structure": {"cell": {"a": 3.231, "c": 7.144}, "sites": [["Ca", "1a", 0, 0, 0], ["Ti", "1b", 0, 0, 0.5], ["Pd", "2h", 0.5, 0.5, 0.303]], "relaxed_in": "r²SCAN", "starting_structure": "a calculated one, made by putting other elements into a structure from the Materials Project or the Crystallography Open Database and relaxing it with the learned potential PET-OMat"}, "values": {"mean_charges_e": {"Ca": 1.31, "Ti": 1.5, "Pd": -1.4}, "mean_basin_volumes_Å3": {"Ca": 13.9, "Ti": 10.2, "Pd": 25.2}}, "ground_state": {"method": "r²SCAN", "program": "our DFT code", "energy_above_hull_meV_per_atom": 21, "magnetic_order": "none"}, "run_times": {"this_property": ["Our DFT code, r²SCAN single point with Bader charges (4 atoms, 2,890 k-points): 22 s on 4 vCPUs (AMD EPYC)."]}}